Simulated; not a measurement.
{"property": "core-level binding energies and their shifts (XPS)", "surface": "β-Si₃N₄(10-10) with 4.5 NH₂ and 4.5 NH per nm²", "species": "O3 (ozone), after a reaction on the surface. It is split into H2NO (with NH2 from the slab, with no bond to the surface) and O2 (bonded to the surface's Si). Within the adsorbate 1 O–O bond opened. Within the slab 1 Si–N bond opened.", "structure_from": "r²SCAN+rVV10 in our DFT code relaxed it, after a search with a learned potential. That search was for the whole adsorbate and met this product on the way, so other products may lie lower, and the barrier to it wasn't calculated. In that functional it lies at -1.53 eV from the clean slab and the free adsorbate.", "series": ["Core levels of the products of the adsorption of oxidants on β-Si₃N₄(10-10) with 4.5 NH₂ and 4.5 NH per nm², changing the oxidant", "Core levels of the products of the adsorption of O3 on NHx-ended silicon nitride, changing its form and face"], "slab": "The slab was cut from the bulk crystal, with six planes of Si. Its lowest layers are held at the bulk's places, and their cut bonds are capped with H. Its top was annealed with the learned potential PET-MAD-S 1.6, and r²SCAN+rVV10 then chose among several forms. Here its cell has 36 Si, 54 N, 30 H and 3 O in all, on 1.32 nm², which makes 0.76 of the added species per nm².", "definition": "A binding energy is the energy that takes one electron out of that atom's core shell, with the other electrons relaxed and the nuclei held, as in the main line of an X-ray photoelectron spectrum (XPS). It counts from the clean face's vacuum level, with the substrate's own lines held where they are on the clean face, as spectra are aligned in practice. A measured spectrum counts from the sample's Fermi level, and so lies several eV lower, so it's the distances between the lines here, the substrate's included, that compare with one. A shift is this line less the other, so that a positive one is a higher binding energy. Its initial-state part is the change in the depth of the shell's Kohn–Sham level without a hole, and its final-state part is the rest, which is negative where the hole is better screened. Satellites, multiplets and vibrations are left out.", "method": "Plane-wave PAW DFT in VASP 6.6.1, in r²SCAN, HSE06 and PBEsol, all on that one structure, with a cutoff of 450 eV, real-space projectors, Gaussian smearing of 0.05 eV, the Γ point, and the Coulomb kernel cut off across the vacuum. The PAW files are Si_GW, N_GW, H and O. Each energy is the difference of two self-consistent total energies, with and without the hole (ΔSCF). The hole is spherical and has no spin, and the rest of the core is frozen. The runs have no spin. The electron leaves the slab. Our own classical correction turns the thin slab, with a hole in every cell, into a thick solid with one hole. It treats the hole as a charge in a layered dielectric (after Komsa and Pasquarello, Phys. Rev. Lett. 110, 095505, 2013), whose permittivity is the slab's own answer to a field in r²SCAN. With a hole the bands' fillings are held, with few or no empty bands, so VASP's warnings of too few bands and of their order are expected. The energy is minimised until a step gains under 3 meV, or for at most 16 steps (twice, if those still gain over 30), in PBEsol from the ground state's orbitals, and then in each other functional from the last one's. That aims at the state which grows out of the ground state, though where the hole pulls an empty level down, electrons can drift into it. Charges are Bader's, from critic2, and count the hole's own. They're only a rough guide to a shift, since a hole makes its atom's basin swell, and the border between two atoms of one element moves easily. So a species' gain of Bader electrons overstates what the hole draws from the slab, most of all where its atom is bonded to the surface. A bond here is a distance within about 0.4 Å of the sum of two covalent radii.", "scale": "The calculation gives only differences, so each functional is made to match one measured line of each element, which no shift depends on: O 1s at 539.9 eV in H2O gas (as given by Ozaki et al., 2016); Si 2p3/2 at 107.1 eV in SiH4 gas (our estimate from the 107.3 eV that Ozaki et al., 2016 give for Si 2p, which we take for the doublet's centre); N 1s at 405.52 eV in NH3 gas (as given by Jana and Herbert, 2023).", "known_errors": "Our lab check was on OH, water and small molecules on oxides, half of them on TiO₂. r²SCAN missed 14 measured shifts between two lines of one element in one sample by 0.30 eV on average, or 11% of their mean size (HSE06 by 0.31 eV and PBEsol by 0.29 eV), and by 1.1 at most, and had the right sign in 14 of the 14 of 0.2 eV or more. It missed 4 distances between lines of unlike elements by 0.34 eV on average, or 0.16% (HSE06 by 0.26 eV and PBEsol by 0.53 eV), and by 0.5 at most. That met our own marks. It had no case like this one, with such a species on this sort of substrate, so these values' errors may be larger. On the molecules by which we chose the PAW files, r²SCAN's shifts differed on average from those of all-electron PySCF, whose whole core relaxes, by 0.03 eV for O (2%; 8 molecules; 0.05 eV in the final-state part alone), 0.18 eV for Si (7%; 6 molecules; 0.11 eV in the final-state part alone) and 0.04 eV for N (1%; 8 molecules; 0.02 eV in the final-state part alone). In tests on a few insulators and semiconductors, a line moved by 0.03 eV on average and 0.16 at most with the holes twice as far apart, at the same coverage (21 holes, in PBEsol); by 0.03 eV on average and 0.10 at most with a thicker slab (9 holes, in PBEsol); by 0.01 eV on average and 0.08 at most with a finer k-mesh (15 holes, in PBEsol); by 0.03 eV on average and 0.13 at most with a cutoff of 600 eV and exact projectors (9 holes, in r²SCAN). Between our thin slabs of one compound, the distance of the substrate's own lines from each other varies by up to about 0.4 eV (0.7 in SrTiO₃). No shift of a surface species from a free molecule was checked against measurements, and such a one also has the error of the face's vacuum level. The lines are for this coverage, and include the field of the species in the other cells. In three PBEsol tests outside metals, a quarter of the coverage moved a line by 0.14 to 0.37 eV, or 14 to 27% of the species' change to the vacuum level. A line also depends on its structure: bonds 0.02 Å shorter moved one molecule's Hf 4f by 0.22 eV.", "substrate": {"about": "Its own lines are of a hole on one atom near the clean slab's middle, which is only 4 Å under its outermost atoms, moved by their initial-state shifts to the mean of that element's atoms there.", "binding_energy_eV": {"Si 2p3/2": {"r²SCAN": 105.57, "HSE06": 105.59, "PBEsol": 105.45}, "N 1s": {"r²SCAN": 401.35, "HSE06": 401.4, "PBEsol": 401.47}}, "electronic_permittivity_in_the_slab's_middle_in_r²SCAN": 3.7, "change_of_the_vacuum_level_from_the_clean_face's_in_r²SCAN_eV": 0.38}, "lines": [{"line": "O 1s", "atom": "O1", "which_is": "O in O2, bonded to O, and to Si of the surface", "atoms_like_it_with_itself": 1, "bond_lengths_ang": {"O": [1.41], "surface Si": [1.7]}, "hydrogen_bonds": ["accepted from N, 2.08 Å from the H"], "height_over_the_clean_face's_outermost_heavy_atom_ang": -0.1, "doubt": "Its energy was slow to settle, probably as electrons drifted into a level that the hole pulls down. So every functional's value may include some or all of that transfer, and a measured line may be split, or lie higher. ", "binding_energy_eV": {"r²SCAN": 536.86, "HSE06": 536.82, "PBEsol": 536.99}, "shifts": [{"from": "free O3's O bonded to O", "eV": {"r²SCAN": -4.89, "HSE06": -4.93, "PBEsol": -4.79}, "initial-state_part_in_r²SCAN_eV": -2.51, "final-state_part_in_r²SCAN_eV": -2.38}], "in_r²SCAN": {"bader_charge_without_and_with_the_hole_e": [-0.8, -0.47], "species'_gain_of_bader_electrons_with_the_hole": 0.41, "correction_for_the_hole's_images_already_included_eV": 2.26}}, {"line": "O 1s", "atom": "O2", "which_is": "O, bonded to N of the surface", "atoms_like_it_with_itself": 1, "bond_lengths_ang": {"surface N": [1.28]}, "hydrogen_bonds": ["accepted from N, 2.18 Å from the H"], "height_over_the_clean_face's_outermost_heavy_atom_ang": 0.8, "binding_energy_eV": {"r²SCAN": null, "HSE06": null, "PBEsol": null}}, {"line": "O 1s", "atom": "O3", "which_is": "O in O2, bonded to O", "atoms_like_it_with_itself": 1, "bond_lengths_ang": {"O": [1.41]}, "hydrogen_bonds": ["accepted from N, 2.20 Å from the H"], "height_over_the_clean_face's_outermost_heavy_atom_ang": 0.4, "rerun": "So r²SCAN and HSE06 were run again from r²SCAN's own ground state, which stops sooner, with less of that transfer, and those are the values here. Where a transfer is real, the first value may be the better one. PBEsol's correction for the images takes the new dipole too. At first r²SCAN gave 536.16 eV.", "doubt": "Its energy was slow to settle, probably as electrons drifted into a level that the hole pulls down. So every functional's value may include some or all of that transfer, and a measured line may be split, or lie higher. ", "binding_energy_eV": {"r²SCAN": 536.41, "HSE06": 536.4, "PBEsol": 536.47}, "shifts": [{"from": "free O3's O bonded to O", "eV": {"r²SCAN": -5.34, "HSE06": -5.36, "PBEsol": -5.3}, "initial-state_part_in_r²SCAN_eV": -2.22, "final-state_part_in_r²SCAN_eV": -3.12}], "in_r²SCAN": {"bader_charge_without_and_with_the_hole_e": [-0.23, -0.16], "species'_gain_of_bader_electrons_with_the_hole": 0.56, "correction_for_the_hole's_images_already_included_eV": 2.29}}, {"line": "Si 2p3/2", "atom": "Si4", "which_is": "surface Si bonded to 3 N, and to O of the species", "atoms_like_it_with_itself": 1, "bond_lengths_ang": {"N": [1.71, 1.71, 1.72], "species O": [1.7]}, "height_over_the_clean_face's_outermost_heavy_atom_ang": -1.8, "binding_energy_eV": {"r²SCAN": 105.85, "HSE06": 105.89, "PBEsol": 105.71}, "shifts": [{"from": "the substrate's own line", "eV": {"r²SCAN": 0.28, "HSE06": 0.29, "PBEsol": 0.26}, "initial-state_part_in_r²SCAN_eV": 0.26, "final-state_part_in_r²SCAN_eV": 0.02}], "in_r²SCAN": {"bader_charge_without_and_with_the_hole_e": [3.1, 3.11], "correction_for_the_hole's_images_already_included_eV": 2.08}}, {"line": "N 1s", "atom": "N5", "which_is": "surface N bonded to 2 H, and to O of the species", "atoms_like_it_with_itself": 1, "bond_lengths_ang": {"H": [1.02, 1.03], "species O": [1.28]}, "hydrogen_bonds": ["donated to N, 1.99 Å from the H"], "height_over_the_clean_face's_outermost_heavy_atom_ang": 0.6, "doubt": "Its energy was slow to settle, probably as electrons drifted into a level that the hole pulls down. So every functional's value may include some or all of that transfer, and a measured line may be split, or lie higher. ", "binding_energy_eV": {"r²SCAN": 405.14, "HSE06": 405.24, "PBEsol": 405.08}, "shifts": [{"from": "the substrate's own line", "eV": {"r²SCAN": 3.8, "HSE06": 3.84, "PBEsol": 3.61}, "initial-state_part_in_r²SCAN_eV": 3.41, "final-state_part_in_r²SCAN_eV": 0.39}], "in_r²SCAN": {"bader_charge_without_and_with_the_hole_e": [-0.43, -0.7], "correction_for_the_hole's_images_already_included_eV": 2.3}}], "agreement_of_the_functionals": {"shifts_whose_sign_they_agree_on": 4, "shifts_whose_sign_they_disagree_on": 0, "their_mean_span": "0.12 eV, or 3% of the shifts' mean size"}, "clean_face's_top_atoms'_binding_energies_in_r²SCAN_eV": ["N bonded to 2 H and Si, 0.0 Å deep: 402.44", "Si bonded to 4 N, 1.7 Å deep: 105.68", "N bonded to H and 2 Si, 2.2 Å deep: 401.51", "N bonded to 3 Si, 2.4 Å deep: 401.51", "Si bonded to 4 N, 2.9 Å deep: 105.57", "Si bonded to 4 N, 3.2 Å deep: 105.54"], "structure": {"about": "In Å, with z along the outward normal. The atoms with lines are numbered, and the rest of the species and the slab's nearest atoms follow.", "cell_ang": [[11.558, 0.0, 0.0], [-1.572, 11.451, 0.0], [0.0, 0.0, 20.0]], "atoms": ["O1 0.00 0.00 0.00", "O2 2.42 0.85 0.88", "O3 0.72 1.12 0.47", "Si4 0.06 0.14 -1.69", "N5 2.95 2.00 0.75", "H 2.71 2.69 1.46", "H 3.10 2.31 -0.23", "N 1.67 -0.23 -2.16", "N -0.52 1.68 -2.13", "N -1.03 -1.06 -2.27", "H -1.47 1.35 0.59", "H 2.55 -1.32 0.62", "H 1.15 -2.10 0.41", "H 4.16 1.23 -1.62", "N -2.09 1.99 0.13", "Si 2.22 -1.79 -1.63", "Si -2.13 2.04 -1.57", "N 3.53 1.86 -2.12", "N 2.10 -2.04 0.07", "H 1.34 3.55 -1.19", "Si 2.59 0.84 -3.16", "Si 0.38 2.74 -3.16", "Si -0.48 -2.63 -2.78", "Si -2.66 -0.70 -2.77", "N 1.48 1.77 -4.10", "N 1.15 -2.97 -2.31", "N -3.21 0.87 -2.29"]}, "run_times": ["the ground state of a slab in VASP, in PBEsol and then r²SCAN and then HSE06, with its answer to a field (123 atoms): 753 s on 16 vCPUs (AMD EPYC).", "a core hole of a slab in VASP, in PBEsol and then r²SCAN and then HSE06, 5 runs (123 atoms): 513 to 660 s each on 16 vCPUs (AMD EPYC, Intel Xeon).", "a core hole of a slab in VASP, in r²SCAN and then HSE06 (123 atoms): 640 s on 16 vCPUs (Intel Xeon)."]}